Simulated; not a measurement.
{"material": "NiAl(110) on Ca-ended CaTiO₃(010) (orthorhombic perovskite structure)", "family": "metal films on oxides and halides", "design": {"metal": "NiAl(110)", "substrate": "CaTiO3(010):Ca"}, "interface": "NiAl(110) on Ca-ended CaTiO₃(010) (orthorhombic perovskite structure)", "metal_structure": "caesium chloride", "model": "A clean film on a clean face, at 0 K. It is strained to a common cell with at least six of its atoms to a layer, and never to a smaller one or a multiple of that, even where the two lattices match, so it usually meets the face at many different sites. The work of adhesion is the work to part them, or twice the metal's surface energy if that is less. The contact angle follows from it by the Young–Dupré equation.", "method": "r²SCAN+rVV10 with PAW at 450 eV, in the DFT code. The learned potential PET-MAD searched for the face's reconstruction and the film's placing, and DFT relaxed the lowest that it found, with the ceramic's lower half held and the film's outer layers rigid. There is no dipole correction. Each material's crystal and surface energy, and an insulator's band edges, were calculated once beforehand, and aren't among this design's timed runs.", "check_against_measurements": {"summary": "The work of adhesion was compared with published wetting, mostly read at second hand (Harding 1970, Ogino 1973, Li 1992, Gladkikh 2015, and others). Nearly all is of liquid drops, whose works were divided by 0.78, the median ratio of the liquids' measured tensions to the calculated surface energies. On 46 pairs, changes were 0.73 J/m² off, against 0.84 for predicting none, but changes of substrate alone were no better than predicting none, and Fe, Co and Ni on silica came out about 1 J/m² too low. So the least change is supported only for a change of metal. A single contact angle, fitted to all pairs, does better, at 0.60. Pairs that reacted in the laboratory were left out, though some are allowed here, such as Ti on MgO. The angle was not scored, and the height and the barrier are unchecked. Three pairs that were found later, on Y₂O₃ and BaTiO₃, were missed by 0.4 to 0.6 J/m², and leave those figures nearly as they are. Only 16 of the listed crystals were compared, so the rest are unchecked, as are films of Sb, Bi and compounds.", "properties": {"work of adhesion": {"bar": "missed, with an error in a change of 0.73 J/m² where at most 0.45 was allowed, and 73% of signs right where 80% were needed", "least_change_taken_as_resolved": "0.8 J/m²"}}, "failed": {"a work of adhesion's change between two substrates": "an error in a change of 0.68 J/m², against a bar of 0.45 and 0.60 for predicting no change"}}, "known_limit": "The work to part is the strained film's, while the metal's surface energy is the unstrained one. The contact angle, the cap on the work of adhesion and any interface energy therefore mix the two, and may be biased where the strain changes the film's area by over 5%, as it does in this cell. The size of that bias wasn't calculated.", "warnings": ["This face's ending names its highest atoms, or an ionic crystal's highest cation, which needn't make up its whole outer plane.", "A barrier below about 1 eV may be no barrier at all, since r²SCAN's Fermi level stops near its own conduction edge, which lies up to 0.8 eV below HSE06's.", "There is no Hubbard U, and no spin unless the metal is a magnet, so electrons that pass to the oxide's cations are poorly described.", "The film is perfectly ordered, and none of its elements is let gather at a face. Its contact angle is only formal."], "caution": "Some of these results are doubtful; see the notes after them.", "work_of_adhesion_J_per_m2": 1.14, "work_to_part_J_per_m2": 1.14, "work_to_part_before_sides_relax_J_per_m2": 1.88, "work_to_part_by_PET_MAD_J_per_m2": 0.76, "given_back_as_sides_relax_J_per_m2": {"film": 0.48, "ceramic": 0.26}, "contact_angle_degrees": 116, "metal_surface_energy_J_per_m2": 2.0, "ceramic_surface_energy_mean_of_both_faces_J_per_m2": 1.47, "first_layer_above_highest_ceramic_atom_angstrom": 2.44, "first_layer_to_nearest_ceramic_atom": {"Al–Ca": {"least_angstrom": 3.05, "mean_angstrom": 3.09, "film_atoms": 8, "film_atoms_near_the_least": 8, "near_means_within_angstrom": 0.35}, "Al–O": {"least_angstrom": 1.85, "mean_angstrom": 2.73, "film_atoms": 8, "film_atoms_near_the_least": 4, "near_means_within_angstrom": 0.35}, "Al–Ti": {"least_angstrom": 3.91, "mean_angstrom": 4.51, "film_atoms": 8, "film_atoms_near_the_least": 4, "near_means_within_angstrom": 0.35}, "Ni–Ca": {"least_angstrom": 3.12, "mean_angstrom": 3.34, "film_atoms": 8, "film_atoms_near_the_least": 6, "near_means_within_angstrom": 0.35}, "Ni–O": {"least_angstrom": 3.28, "mean_angstrom": 3.36, "film_atoms": 8, "film_atoms_near_the_least": 8, "near_means_within_angstrom": 0.35}, "Ni–Ti": {"least_angstrom": 4.86, "mean_angstrom": 5.03, "film_atoms": 8, "film_atoms_near_the_least": 8, "near_means_within_angstrom": 0.35}}, "in_the_top_angstrom_of_a_cell_of_the_bare_face": "2 O and 2 Ca", "area_angstrom2": 87.2, "film_principal_strains": [-0.0069, -0.049], "angle_as_laid_between_film_shortest_in_plane_bond_and_face_shortest_repeat_degrees": 34.1, "k_mesh": [5, 2, 1], "electron_barrier_with_HSE06_edges_eV": 0.44, "ceramic_HSE06_gap_on_its_mesh_eV": 3.94, "barrier_range_over_the_middle_atoms_eV": 0.73, "barrier_definition": "The bulk's HSE06 conduction edge, lined up on the electrostatic potential at the slab's middle atoms, less the slab's r²SCAN+rVV10 Fermi level. The range is the span of those atoms' line-ups. That span is between single sites of a thin, relaxed slab, and isn't the mean's error. In 173 test designs the innermost atoms alone moved the mean by at most about 0.25 eV.", "bulk_HSE06_and_r2SCAN_edges_seconds_on_16_CPUs": 83, "crystals": ["CaTiO₃ is indexed in Pnma, with a = 5.435 Å, b = 7.608 Å, c = 5.350 Å, as DFT relaxed it. It started from the Crystallography Open Database's entry 1567488, which PET-MAD relaxed first.", "NiAl is indexed in Pm-3m, with a = 2.857 Å, as DFT relaxed it. It started from the Crystallography Open Database's entry 9008802, which PET-MAD relaxed first."], "structure_relaxed_by_PET_MAD": {"cell_angstrom": [[0.0, 5.435, 0.0], [-16.051, 0.0, 0.0], [0.0, 0.0, 33.589]], "elements": ["Ca", "Ca", "Ca", "Ca", "Ca", "Ca", "O", "O", "O", "O", "O", "O", "O", "O", "O", "O", "O", "O", "Ti", "Ti", "Ti", "Ti", "Ti", "Ti", "O", "O", "O", "O", "O", "O", "Ca", "Ca", "Ca", "Ca", "Ca", "Ca", "O", "O", "O", "O", "O", "O", "O", "O", "O", "O", "O", "O", "Ti", "Ti", "Ti", "Ti", "Ti", "Ti", "O", "O", "O", "O", "O", "O", "Ca", "Ca", "Ca", "Ca", "Ca", "Ca", "O", "O", "O", "O", "O", "O", "O", "O", "O", "O", "O", "O", "Ti", "Ti", "Ti", "Ti", "Ti", "Ti", "O", "O", "O", "O", "O", "O", "Ca", "Ca", "Ca", "Ca", "Ca", "Ca", "O", "O", "O", "O", "O", "O", "O", "O", "O", "O", "O", "O", "Ti", "Ti", "Ti", "Ti", "Ti", "Ti", "O", "O", "O", "O", "O", "O", "Al", "Al", "Al", "Al", "Al", "Al", "Al", "Al", "Ni", "Ni", "Ni", "Ni", "Ni", "Ni", "Ni", "Ni", "Al", "Al", "Al", "Al", "Al", "Al", "Al", "Al", "Ni", "Ni", "Ni", "Ni", "Ni", "Ni", "Ni", "Ni", "Al", "Al", "Al", "Al", "Al", "Al", "Al", "Al", "Ni", "Ni", "Ni", "Ni", "Ni", "Ni", "Ni", "Ni", "Al", "Al", "Al", "Al", "Al", "Al", "Al", "Al", "Ni", "Ni", "Ni", "Ni", "Ni", "Ni", "Ni", "Ni"], "positions_angstrom": [[-8.058, 5.176, 18.976], [-2.704, 5.197, 19.018], [-13.194, 5.347, 19.027], [-10.859, 2.608, 19.022], [-5.324, 2.476, 19.026], [0.009, 2.458, 18.973], [-7.612, 2.82, 19.016], [-2.25, 2.816, 19.241], [-13.417, 2.792, 19.326], [-5.802, 0.102, 19.242], [-0.415, 0.098, 19.018], [-10.697, 0.086, 19.33], [-9.096, 1.093, 17.396], [-3.815, 1.17, 17.588], [-14.474, 1.081, 17.474], [-9.608, 3.812, 17.485], [-4.227, 3.887, 17.588], [-15.005, 3.793, 17.381], [-7.968, 2.687, 17.282], [-2.685, 2.699, 17.195], [-13.479, 2.703, 17.237], [-10.609, 5.421, 17.231], [-5.352, 5.415, 17.196], [-16.11, 5.401, 17.284], [-6.911, 4.336, 16.895], [-1.625, 4.31, 16.909], [-12.257, 4.248, 17.2], [-6.416, 1.591, 16.901], [-1.128, 1.615, 16.902], [-11.833, 1.53, 17.206], [-8.011, 0.217, 15.261], [-2.621, 0.222, 15.256], [-13.352, 0.172, 15.343], [-5.406, 2.939, 15.254], [-0.016, 2.929, 15.264], [-10.739, 2.891, 15.342], [-8.432, 2.618, 15.248], [-3.105, 2.602, 15.332], [-13.669, 2.606, 15.352], [-10.408, 5.325, 15.352], [-4.926, 5.32, 15.332], [-15.661, 5.336, 15.248], [-6.47, 1.554, 13.693], [-1.133, 1.571, 13.69], [-11.799, 1.587, 13.692], [-6.896, 4.286, 13.692], [-1.562, 4.274, 13.689], [-12.278, 4.305, 13.694], [-10.721, -0.017, 13.363], [-5.36, 0.0, 13.376], [-16.045, -0.008, 13.415], [-8.04, 2.711, 13.416], [-2.67, 2.716, 13.373], [-13.359, 2.697, 13.363], [-9.604, 3.859, 13.108], [-4.234, 3.849, 13.106], [-14.927, 3.83, 13.111], [-9.152, 1.112, 13.109], [-3.795, 1.133, 13.106], [-14.474, 1.141, 13.111], [-8.072, 5.206, 11.477], [-2.721, 5.206, 11.477], [-13.422, 5.206, 11.477], [-10.655, 2.489, 11.477], [-5.304, 2.489, 11.477], [-16.006, 2.489, 11.477], [-7.612, 2.82, 11.477], [-2.262, 2.82, 11.477], [-12.963, 2.82, 11.477], [-5.764, 0.103, 11.477], [-0.414, 0.103, 11.477], [-11.115, 0.103, 11.477], [-9.155, 1.175, 9.913], [-3.805, 1.175, 9.913], [-14.506, 1.175, 9.913], [-9.571, 3.892, 9.913], [-4.22, 3.892, 9.913], [-14.921, 3.892, 9.913], [-8.01, 2.648, 9.607], [-2.66, 2.648, 9.607], [-13.361, 2.648, 9.607], [-10.715, 5.365, 9.607], [-5.365, 5.365, 9.607], [-0.014, 5.365, 9.607], [-6.899, 4.309, 9.255], [-1.549, 4.309, 9.255], [-12.25, 4.309, 9.255], [-6.476, 1.592, 9.255], [-1.126, 1.592, 9.255], [-11.827, 1.592, 9.255], [-7.931, 0.173, 7.539], [-2.58, 0.173, 7.539], [-13.281, 0.173, 7.539], [-5.445, 2.89, 7.539], [-0.094, 2.89, 7.539], [-10.795, 2.89, 7.539], [-8.463, 2.638, 7.677], [-3.112, 2.638, 7.677], [-13.814, 2.638, 7.677], [-10.263, 5.356, 7.677], [-4.913, 5.356, 7.677], [-15.614, 5.356, 7.677], [-6.558, 1.426, 6.039], [-1.208, 1.426, 6.039], [-11.909, 1.426, 6.039], [-6.817, 4.143, 6.039], [-1.466, 4.143, 6.039], [-12.167, 4.143, 6.039], [-10.6, 0.08, 5.876], [-5.249, 0.08, 5.876], [-15.95, 0.08, 5.876], [-8.126, 2.798, 5.876], [-2.776, 2.798, 5.876], [-13.477, 2.798, 5.876], [-9.534, 3.882, 5.5], [-4.183, 3.882, 5.5], [-14.884, 3.882, 5.5], [-9.192, 1.164, 5.5], [-3.841, 1.164, 5.5], [-14.542, 1.164, 5.5], [-10.248, 5.47, 21.131], [-5.89, 5.45, 21.077], [-1.985, 5.469, 22.009], [-14.107, 5.473, 22.008], [-10.026, 8.191, 22.012], [-6.094, 8.187, 22.005], [-2.168, 8.166, 21.075], [-13.865, 8.188, 21.124], [-12.065, 6.822, 22.054], [-8.075, 6.709, 21.933], [-4.04, 6.818, 21.974], [-0.007, 6.941, 21.95], [-12.064, 4.109, 22.052], [-8.073, 4.222, 21.944], [-4.031, 4.095, 21.974], [-0.004, 3.99, 21.936], [-12.078, 5.462, 24.023], [-8.061, 5.463, 23.98], [-4.047, 5.458, 23.981], [-0.031, 5.46, 23.952], [-12.069, 8.18, 24.02], [-8.062, 8.178, 23.951], [-4.048, 8.176, 23.985], [-0.034, 8.181, 23.983], [-10.067, 6.799, 24.029], [-6.055, 6.8, 24.022], [-2.039, 6.835, 24.03], [-14.08, 6.837, 24.038], [-10.066, 4.122, 24.036], [-6.056, 4.118, 24.028], [-2.039, 4.083, 24.024], [-14.078, 4.083, 24.031], [-10.07, 5.459, 26.068], [-6.057, 5.459, 26.068], [-2.044, 5.459, 26.068], [-14.083, 5.459, 26.068], [-10.07, 8.177, 26.068], [-6.057, 8.177, 26.068], [-2.044, 8.177, 26.068], [-14.083, 8.177, 26.068], [-12.076, 6.818, 26.068], [-8.063, 6.818, 26.068], [-4.051, 6.818, 26.068], [-0.038, 6.818, 26.068], [-12.076, 4.101, 26.068], [-8.063, 4.101, 26.068], [-4.051, 4.101, 26.068], [-0.038, 4.101, 26.068], [-12.076, 5.459, 28.089], [-8.063, 5.459, 28.089], [-4.051, 5.459, 28.089], [-0.038, 5.459, 28.089], [-12.076, 8.177, 28.089], [-8.063, 8.177, 28.089], [-4.051, 8.177, 28.089], [-0.038, 8.177, 28.089], [-10.07, 6.818, 28.089], [-6.057, 6.818, 28.089], [-2.044, 6.818, 28.089], [-14.083, 6.818, 28.089], [-10.07, 4.101, 28.089], [-6.057, 4.101, 28.089], [-2.044, 4.101, 28.089], [-14.083, 4.101, 28.089]]}, "structure_relaxed_by_DFT": {"cell_angstrom": [[0.0, 5.435, 0.0], [-16.051, 0.0, 0.0], [0.0, 0.0, 33.589]], "elements": ["Ca", "Ca", "Ca", "Ca", "Ca", "Ca", "O", "O", "O", "O", "O", "O", "O", "O", "O", "O", "O", "O", "Ti", "Ti", "Ti", "Ti", "Ti", "Ti", "O", "O", "O", "O", "O", "O", "Ca", "Ca", "Ca", "Ca", "Ca", "Ca", "O", "O", "O", "O", "O", "O", "O", "O", "O", "O", "O", "O", "Ti", "Ti", "Ti", "Ti", "Ti", "Ti", "O", "O", "O", "O", "O", "O", "Ca", "Ca", "Ca", "Ca", "Ca", "Ca", "O", "O", "O", "O", "O", "O", "O", "O", "O", "O", "O", "O", "Ti", "Ti", "Ti", "Ti", "Ti", "Ti", "O", "O", "O", "O", "O", "O", "Ca", "Ca", "Ca", "Ca", "Ca", "Ca", "O", "O", "O", "O", "O", "O", "O", "O", "O", "O", "O", "O", "Ti", "Ti", "Ti", "Ti", "Ti", "Ti", "O", "O", "O", "O", "O", "O", "Al", "Al", "Al", "Al", "Al", "Al", "Al", "Al", "Ni", "Ni", "Ni", "Ni", "Ni", "Ni", "Ni", "Ni", "Al", "Al", "Al", "Al", "Al", "Al", "Al", "Al", "Ni", "Ni", "Ni", "Ni", "Ni", "Ni", "Ni", "Ni", "Al", "Al", "Al", "Al", "Al", "Al", "Al", "Al", "Ni", "Ni", "Ni", "Ni", "Ni", "Ni", "Ni", "Ni", "Al", "Al", "Al", "Al", "Al", "Al", "Al", "Al", "Ni", "Ni", "Ni", "Ni", "Ni", "Ni", "Ni", "Ni"], "positions_angstrom": [[-8.06, 5.159, 18.956], [-2.698, 5.193, 18.989], [-13.206, 5.352, 19.011], [-10.9, 2.636, 19.006], [-5.334, 2.475, 18.993], [0.012, 2.444, 18.953], [-7.603, 2.832, 18.995], [-2.25, 2.816, 19.233], [-13.402, 2.786, 19.31], [-5.798, 0.1, 19.233], [-0.428, 0.114, 18.993], [-10.697, 0.076, 19.308], [-9.078, 1.074, 17.377], [-3.809, 1.164, 17.565], [-14.473, 1.076, 17.461], [-9.616, 3.794, 17.468], [-4.23, 3.881, 17.564], [-15.013, 3.79, 17.377], [-7.981, 2.68, 17.268], [-2.68, 2.695, 17.187], [-13.483, 2.705, 17.226], [-10.61, 5.422, 17.229], [-5.362, 5.413, 17.191], [-16.108, 5.398, 17.264], [-6.911, 4.334, 16.876], [-1.621, 4.308, 16.893], [-12.254, 4.245, 17.182], [-6.417, 1.59, 16.892], [-1.128, 1.617, 16.876], [-11.835, 1.529, 17.172], [-8.011, 0.225, 15.255], [-2.624, 0.23, 15.254], [-13.34, 0.184, 15.334], [-5.412, 2.948, 15.257], [-0.024, 2.942, 15.253], [-10.743, 2.899, 15.336], [-8.435, 2.627, 15.246], [-3.114, 2.608, 15.32], [-13.69, 2.616, 15.343], [-10.398, 5.328, 15.345], [-4.922, 5.325, 15.321], [-15.649, 5.342, 15.246], [-6.468, 1.567, 13.691], [-1.131, 1.578, 13.69], [-11.806, 1.586, 13.696], [-6.901, 4.297, 13.689], [-1.564, 4.283, 13.692], [-12.278, 4.304, 13.694], [-10.717, -0.014, 13.366], [-5.355, 0.004, 13.381], [-16.042, -0.001, 13.413], [-8.037, 2.717, 13.414], [-2.674, 2.721, 13.38], [-13.363, 2.705, 13.366], [-9.604, 3.861, 13.097], [-4.236, 3.853, 13.092], [-14.929, 3.834, 13.098], [-9.153, 1.116, 13.1], [-3.794, 1.136, 13.091], [-14.479, 1.144, 13.097], [-8.072, 5.206, 11.477], [-2.721, 5.206, 11.477], [-13.422, 5.206, 11.477], [-10.655, 2.489, 11.477], [-5.304, 2.489, 11.477], [-16.006, 2.489, 11.477], [-7.612, 2.82, 11.477], [-2.262, 2.82, 11.477], [-12.963, 2.82, 11.477], [-5.764, 0.103, 11.477], [-0.414, 0.103, 11.477], [-11.115, 0.103, 11.477], [-9.155, 1.175, 9.913], [-3.805, 1.175, 9.913], [-14.506, 1.175, 9.913], [-9.571, 3.892, 9.913], [-4.22, 3.892, 9.913], [-14.921, 3.892, 9.913], [-8.01, 2.648, 9.607], [-2.66, 2.648, 9.607], [-13.361, 2.648, 9.607], [-10.715, 5.365, 9.607], [-5.365, 5.365, 9.607], [-0.014, 5.365, 9.607], [-6.899, 4.309, 9.255], [-1.549, 4.309, 9.255], [-12.25, 4.309, 9.255], [-6.476, 1.592, 9.255], [-1.126, 1.592, 9.255], [-11.827, 1.592, 9.255], [-7.931, 0.173, 7.539], [-2.58, 0.173, 7.539], [-13.281, 0.173, 7.539], [-5.445, 2.89, 7.539], [-0.094, 2.89, 7.539], [-10.795, 2.89, 7.539], [-8.463, 2.638, 7.677], [-3.112, 2.638, 7.677], [-13.814, 2.638, 7.677], [-10.263, 5.356, 7.677], [-4.913, 5.356, 7.677], [-15.614, 5.356, 7.677], [-6.558, 1.426, 6.039], [-1.208, 1.426, 6.039], [-11.909, 1.426, 6.039], [-6.817, 4.143, 6.039], [-1.466, 4.143, 6.039], [-12.167, 4.143, 6.039], [-10.6, 0.08, 5.876], [-5.249, 0.08, 5.876], [-15.95, 0.08, 5.876], [-8.126, 2.798, 5.876], [-2.776, 2.798, 5.876], [-13.477, 2.798, 5.876], [-9.534, 3.882, 5.5], [-4.183, 3.882, 5.5], [-14.884, 3.882, 5.5], [-9.192, 1.164, 5.5], [-3.841, 1.164, 5.5], [-14.542, 1.164, 5.5], [-10.258, 5.475, 21.124], [-5.894, 5.456, 21.084], [-1.977, 5.473, 21.979], [-14.103, 5.475, 21.978], [-10.016, 8.194, 21.977], [-6.094, 8.191, 21.978], [-2.165, 8.172, 21.082], [-13.852, 8.191, 21.125], [-12.057, 6.827, 22.046], [-8.068, 6.705, 21.922], [-4.038, 6.825, 21.959], [0.003, 6.954, 21.931], [-12.059, 4.115, 22.047], [-8.068, 4.239, 21.933], [-4.028, 4.102, 21.958], [0.002, 3.987, 21.92], [-12.078, 5.468, 23.999], [-8.054, 5.47, 23.966], [-4.034, 5.465, 23.953], [-0.025, 5.466, 23.911], [-12.056, 8.185, 23.997], [-8.056, 8.184, 23.912], [-4.048, 8.183, 23.956], [-0.03, 8.187, 23.964], [-10.059, 6.804, 24.001], [-6.049, 6.804, 23.991], [-2.032, 6.846, 23.996], [-14.075, 6.848, 24.005], [-10.057, 4.131, 24.005], [-6.05, 4.129, 23.995], [-2.033, 4.087, 23.993], [-14.074, 4.086, 24.002], [-10.066, 5.466, 26.038], [-6.053, 5.466, 26.038], [-2.04, 5.466, 26.038], [-14.079, 5.466, 26.038], [-10.066, 8.184, 26.038], [-6.053, 8.184, 26.038], [-2.04, 8.184, 26.038], [-14.079, 8.184, 26.038], [-12.072, 6.825, 26.038], [-8.059, 6.825, 26.038], [-4.046, 6.825, 26.038], [-0.034, 6.825, 26.038], [-12.072, 4.108, 26.038], [-8.059, 4.108, 26.038], [-4.046, 4.108, 26.038], [-0.034, 4.108, 26.038], [-12.072, 5.466, 28.058], [-8.059, 5.466, 28.058], [-4.046, 5.466, 28.058], [-0.034, 5.466, 28.058], [-12.072, 8.184, 28.058], [-8.059, 8.184, 28.058], [-4.046, 8.184, 28.058], [-0.034, 8.184, 28.058], [-10.066, 6.825, 28.058], [-6.053, 6.825, 28.058], [-2.04, 6.825, 28.058], [-14.079, 6.825, 28.058], [-10.066, 4.108, 28.058], [-6.053, 4.108, 28.058], [-2.04, 4.108, 28.058], [-14.079, 4.108, 28.058]]}, "notes_on_the_results": {"warnings": ["The first layer has been pulled out of shape. For 4 of its 8 Al, the nearest atom of the film's other layers is 3.18 to 3.20 Å away, against 2.43 Å as it was laid. Parting the film just behind that layer wasn't calculated.", "The ceramic's top, from which the height is taken, is at its highest O, and 0.20 Å above the bare face's. Of the atoms in its outer 1 Å, 4 of 6 O have risen by 0.13 to 0.21 Å, 2 of 6 Ca have risen by 0.11 Å and 2 of 6 O have sunk by 0.11 Å. The rest have kept their heights within 0.1 Å."]}, "run_times": ["search of a film's placings with PET-MAD (184 atoms): 148 s on 16 vCPUs (AMD EPYC).", "r²SCAN+rVV10 relaxation of a slab, 5 runs (64 to 184 atoms): 89 to 3,172 s each on 16 vCPUs (Intel Xeon).", "r²SCAN+rVV10 levels of a slab (184 atoms): 191 s on 16 vCPUs (AMD EPYC)."]}